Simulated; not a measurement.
{"formula": "C12H36Cl2MoP4", "space_group": "I-42m", "property": "electric field gradients and quadrupole couplings", "method": {"name": "r²SCAN+rVV10", "program": "dft", "known_error": "In our tests on 74 crystals, none a known magnet or with a U, 83 quadrupole couplings lay typically 10% from the measured ones, but small ones can be far off, and in four salts with nearly degenerate d orbitals Fe's Mössbauer splittings were mostly 1.6 to 3 times too large."}, "notes": ["The gradients are for atoms at rest. Vzz is the tensor's principal value of largest size. A coupling is the size of eQVzz/h, for the isotope's tabulated quadrupole moment Q (Stone, IAEA, INDC(NDS)-0833, 2021). A site's number counts its element's sites in the structure's order.", "The gradients are those of the magnetic state, whose order, uneven filling of the orbitals or slight distortion can give a site a gradient or an asymmetry that the structure's symmetry forbids. Where it makes a site's atoms differ, the largest is given. An NQR line leaves out the hyperfine field of that order, which would split it.", "Our tests had no ²H. Where water or a CH₃, NH₃ or NH₄ group turns, a measured coupling is an average, and can be far smaller.", "The remaining notes are on the crystal's structure and ground state.", "Without a U, the gap in r²SCAN+rVV10 of a compound with moments on an open d shell can be several times too narrow.", "r²SCAN+rVV10 can choose the wrong magnetic order, or give one to a crystal that really has none."], "caution": "Some of these results are doubtful; see the notes after them.", "values": {"sites": {"Mo": {"Vzz_1e21_V_per_m2": 20.1, "asymmetry": 0.0, "isotope": "95Mo", "quadrupole_coupling_size_MHz": 10.7, "highest_NQR_line_MHz": 3.2}, "C1": {"Vzz_1e21_V_per_m2": 0.49, "asymmetry": 0.1}, "C2": {"Vzz_1e21_V_per_m2": 0.47, "asymmetry": 0.81}, "P": {"Vzz_1e21_V_per_m2": -9.51, "asymmetry": 0.01}, "H1": {"Vzz_1e21_V_per_m2": 2.82, "asymmetry": 0.01, "isotope": "2H", "quadrupole_coupling_size_MHz": 0.195, "highest_NQR_line_MHz": 0.146}, "H2": {"Vzz_1e21_V_per_m2": 2.95, "asymmetry": 0.01, "isotope": "2H", "quadrupole_coupling_size_MHz": 0.204, "highest_NQR_line_MHz": 0.153}, "H3": {"Vzz_1e21_V_per_m2": 2.82, "asymmetry": 0.01, "isotope": "2H", "quadrupole_coupling_size_MHz": 0.195, "highest_NQR_line_MHz": 0.147}, "H4": {"Vzz_1e21_V_per_m2": 2.76, "asymmetry": 0.01, "isotope": "2H", "quadrupole_coupling_size_MHz": 0.191, "highest_NQR_line_MHz": 0.143}, "H5": {"Vzz_1e21_V_per_m2": 2.87, "asymmetry": 0.01, "isotope": "2H", "quadrupole_coupling_size_MHz": 0.198, "highest_NQR_line_MHz": 0.149}, "Cl": {"Vzz_1e21_V_per_m2": 9.91, "asymmetry": 0.15, "Vzz_axis": "along c (towards a neighbouring Mo)", "isotope": "35Cl", "quadrupole_coupling_size_MHz": 19.6, "highest_NQR_line_MHz": 9.82}}}, "structure": {"cell": {"a": 9.385, "c": 11.92}, "sites": [["Mo", "2a", 0, 0, 0], ["C", "8i", 0.2283, 0.2283, 0.4163], ["C", "16j", 0.1293, 0.3378, 0.1197], ["P", "8i", 0.1846, 0.1846, 0.0348], ["H", "8i", 0.1496, 0.1496, 0.4437], ["H", "16j", 0.056, 0.4047, 0.0725], ["H", "16j", 0.0738, 0.2981, 0.1938], ["H", "16j", 0.0988, 0.2786, 0.6454], ["H", "16j", 0.1758, 0.3083, 0.3646], ["Cl", "4e", 0, 0, 0.2081]], "relaxed_in": "r²SCAN+rVV10", "starting_structure": "a calculated one from the Materials Project"}, "ground_state": {"method": "r²SCAN+rVV10", "program": "dft", "energy_above_hull_meV_per_atom": 42, "magnetic_order": "ferromagnetic", "kind_of_order_is_decided_in_this_method": false}, "notes_on_the_results": {"notes": ["By Löwdin's projections, Cl's p orbital along the axis of Vzz holds 1.74 electrons, and the two across it 1.91 each on average. These counts move charge from anions to cations, so they compare only between sites with like neighbours, and to about 0.03 electron. In our tests an imbalance of under 0.2 electron followed the gradient poorly.", "Where the asymmetry is near 1, Vzz's sign and axis say little.", "The remaining notes are on the crystal's structure and ground state.", "The magnetic order is undecided, since the lowest states are too close to rank with confidence. The spins lie 8.9 Å or more apart and hardly couple, so they would be paramagnetic at all but the lowest temperatures.", "The gap depends on the order: in r²SCAN+rVV10 and on the same k-points, another state, with opposed spins and no net moment, has a gap that is 0.08 eV wider."]}, "run_times": {"this_property": ["r²SCAN+rVV10 single point with electric field gradients (55 atoms, 72 k-points, spin-polarised): 33 s on 16 vCPUs (AMD EPYC).", "r²SCAN+rVV10 single point (55 atoms, 72 k-points, spin-polarised): 38 s on 16 vCPUs (AMD EPYC).", "Together these used 19 vCPU-minutes."]}}